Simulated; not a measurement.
{"formula": "Hf3GeO8", "space_group": "P-43m", "property": "point defect", "of": {"defect": "Hf vacancy"}, "method": {"name": "HSE06 supercell at one k-point, with the atoms held where r²SCAN left them after a search in PBEsol, and corrected for its size", "program": "VASP 6.6.1, with our DFT code for the band gap and the permittivities, and pydefect 0.10.1 for the correction", "known_error": "This sort of defect wasn't checked systematically, but donors' levels deeper than 0.1 eV were 0.3 eV from measured ones on average, and anion vacancies' 0.5 eV."}, "notes": ["VASP then ran HSE06 on seven of the defect's structures and on the perfect cell, with the atoms held. Those are the states that were stable in r²SCAN or might become so, and the hybrid hasn't tested any other charge. The valence-band top is the perfect cell's highest level, moved by r²SCAN's step from its k-point to the true top, and the gap of 6.1 eV is HSE06's by our DFT code. These values leave out spin–orbit coupling, which hardly changes the ground state's gap.", "At a charge of −2 or above, the vacancy's holes can bond the anions around it in many ways. So further starting structures brought those anions together, or moved one towards the empty site. The most promising new structures, if any, were also relaxed in r²SCAN, and count where it finds them clearly lower. A still lower one isn't ruled out.", "Only the nearest neighbours are listed, so longer bonds may be left out.", "The remaining notes are on the crystal's structure and ground state.", "The gap in r²SCAN is typically 20 to 30% too narrow, by our tests."], "caution": "Some of these results are doubtful; see the notes after them.", "structure": {"cell": {"a": 5.036}, "sites": [["Hf", "3c", 0, 0.5, 0.5], ["Ge", "1a", 0, 0, 0], ["O", "4e", 0.2043, 0.2043, 0.2043], ["O", "4e", 0.6997, 0.6997, 0.6997]], "relaxed_in": "r²SCAN", "starting_structure": "a calculated one from the Alexandria database"}, "values": {"host_band_gap_eV": 6.1, "stable_charges": null, "transition_levels": [{"charges": "+2/+1", "above_valence_band_eV": null, "below_conduction_band_eV": null}, {"charges": "+1/-1", "above_valence_band_eV": null, "below_conduction_band_eV": null}, {"charges": "-1/-4", "above_valence_band_eV": null, "below_conduction_band_eV": null}]}, "ground_state": {"method": "r²SCAN", "program": "our DFT code", "energy_above_hull_meV_per_atom": 13, "magnetic_order": "none"}, "notes_on_the_results": {"notes": ["Charges from +2 to −4 were calculated, in a supercell of 96 atoms whose images lie 10.1 Å apart. There, at one mean-value k-point, away from Γ, VASP relaxed 55 defect structures with PBEsol, and then, with r²SCAN, the best at each charge that the defect held. A relaxation stops, often at its first step in the second functional, once it is predicted to gain under 4 meV more in the first or 8 meV in the second, and that gain is counted. One that runs out of steps may have up to 50 meV left. The size correction (after Kumagai and Oba) uses a static permittivity of 19.7.", "The study in r²SCAN has these doubts. The closed shell at a charge of 0 came out unstable beside a stable open one, from whose structure it wasn't started. So a lower form or spin of it may have been missed, and its energy and levels aren't settled. The closed shell at a charge of −2 came out unstable beside a stable open one, from whose structure it wasn't started. So a lower form or spin of it may have been missed, and its energy and levels aren't settled. A separate search, for the crystal's neutral vacancies, which our DFT code relaxed from a learned potential's guesses, found this defect lower, with a formation energy at the valence-band top of 7.08 eV at a charge of 0. So which charges are stable isn't settled, nor is any level or energy that this undercuts. The hybrid ran only on its structures, so a level beside a charge of +2, +1, 0, −1 and −2 isn't settled here either.", "As the Fermi level rises through the gap, the defect's charge seems to go from +2 to +1, then −1, then −4. (+2/+1) isn't settled, and came out 0.66 eV above the valence-band top and 5.44 eV below the conduction-band bottom. (+1/−1) isn't settled, and came out 1.19 eV above the valence-band top and 4.92 eV below the conduction-band bottom. It takes more than one electron at once (negative U), and there the charge 0 lies 0.28 eV higher. (−1/−4) isn't settled, and came out 1.92 eV above the valence-band top and 4.18 eV below the conduction-band bottom. It takes more than one electron at once (negative U), and there the charge −2 lies 0.19 eV higher and −3 lies 0.41 eV higher.", "Counting from the valence-band top, the study from r²SCAN's energies, in the same gap, has (+2/+1) at 1.08 eV; (+1/−1) at 1.15 eV; (−1/−4) at 1.82 eV. Not all of that study's levels are settled.", "At a charge of −4, its 8 nearest O (at first 2.08 to 2.34 Å away) move about 0.25 Å outwards. At a charge of −1, with one unpaired electron and 94% of the atoms' spin on two O, its 8 nearest O (at first 2.08 to 2.34 Å away) move by up to 0.4 Å outwards and 0.4 Å inwards, and two O have formed a bond of 1.35 Å. At a charge of +1, with one unpaired electron and 87% of the atoms' spin on two O, one O atom nearby moves 2.2 Å, into the empty site, and then has 2 O at 1.29 to 1.53 Å. At a charge of +2, one O atom nearby moves 2.3 Å, into the empty site, and then has 1 O at 1.21 Å, while one other O atom moves 1.3 Å towards the site.", "At a charge of −1, HSE06 leaves a force of 2.0 eV/Å, net of any in the perfect cell, on an atom, so that state might gain up to some tenths of an eV by relaxing.", "HSE06 often makes so wide a gap too narrow, by a few tenths of an eV or, in the widest, by over 2 eV, so levels may lie further from one edge or both than is given, and one just inside the true gap may be missed.", "Another form of this crystal is 1 meV per atom lower, so this one may be unstable to a distortion that this supercell can't hold."]}, "run_times": {"this_property": ["Our DFT code, r²SCAN single point (12 atoms, 5×5×5 k-mesh): 7 s on 4 vCPUs (AMD EPYC).", "Our DFT code, HSE06 single point with band energies (12 atoms, 54 k-points, bands at 1 k-point): 20 s on 16 vCPUs (AMD EPYC).", "Our DFT code, r²SCAN single point with band energies (12 atoms, 128 k-points, bands at 4 k-points): 7 s on 4 vCPUs (AMD EPYC).", "Our DFT code, r²SCAN DFPT Γ-point phonons, permittivity and Born charges with their ground state (12 atoms, 5×5×5 k-mesh, further k-points of its own for the field's response): 22 s on 16 vCPUs (AMD EPYC).", "pydefect, finite-size charge corrections, 62 runs: 2 to 6 s each on 4 vCPUs, summing to 3.1 min.", "Its runs, timed or not, include those on the perfect crystal, and the semilocal search for the defect's structures."]}}